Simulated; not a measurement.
{"formula": "AuAs4", "space_group": "P2_1/c", "property": "Bader charges", "method": {"name": "r²SCAN, with Bader's analysis of the density", "program": "our DFT code", "known_error": "In our tests on over 100 crystals, our DFT code's and VASP's mean charges of an element differed by 0.01 e in the median, and by about 0.3 e at most, in perchlorates, where our DFT code's match a calculation with all the electrons."}, "notes": ["A Bader charge is not an oxidation state: in a salt it's usually smaller, and in an alloy it also counts how the atoms share the space.", "Our own script averages the atoms' charges, and gives any maximum of the density on a bond between two like atoms of a non-metal or metalloid to those atoms.", "Electrons between the atoms, as in an electride, count as an atom's unless the density has a maximum there.", "The values leave out spin–orbit coupling."], "values": {"mean_charges_e": {"Au": -0.16, "As": 0.04}, "mean_basin_volumes_Å3": {"Au": 23.1, "As": 22.5}}, "structure": {"cell": {"a": 5.443, "b": 5.472, "c": 7.645, "beta": 97.16}, "sites": [["Au", "2a", 0, 0, 0], ["As", "4e", 0.221, 0.2009, 0.7528], ["As", "4e", 0.3878, 0.6384, 0.0885]], "relaxed_in": "r²SCAN", "starting_structure": "a calculated one, made by putting other elements into a structure from the Materials Project or the Crystallography Open Database and relaxing it with the learned potential PET-OMat"}, "ground_state": {"method": "r²SCAN", "program": "our DFT code", "energy_above_hull_meV_per_atom": 46, "magnetic_order": "none"}, "run_times": {"this_property": ["Our DFT code, r²SCAN single point with Bader charges (10 atoms, 400 k-points): 14 s on 16 vCPUs (AMD EPYC)."]}}